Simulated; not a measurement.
{"formula": "Na2BaCoV2O8", "space_group": "P-3", "property": "phonon spectrum", "method": {"name": "harmonic phonons by finite displacements in r²SCAN+U", "program": "The DFT code for the forces and phonopy 4.13 for the interpolation, with our own scripts for the force constants and sums", "known_error": "In our tests of r²SCAN on magnetic insulators, mostly with a U, the highest optical frequency at Γ, without any longitudinal shift, was typically 1% from the measured one and at worst 35% (17 crystals), and the entropy, which lacks the spins' part, up to 22% too low (4)."}, "notes": ["The force constants are from frozen waves at 8 distinct wavevectors, on a superlattice that is at least 11 Å across.", "Its magnetic state has less symmetry than its space group, as has any distortion that comes with it, which can split modes, and where it makes two kinds of one named point, the softer is listed.", "The LO–TO splitting is from Born charges and ε∞ found by perturbation theory with PBEsol+U, on the crystal as relaxed in PBEsol+U, with a U of 3.32 eV on Co and 2.4 eV on V, so the longitudinal modes and the highest frequency are less sure than the rest.", "The optical frequencies at Γ are without the shift of the longitudinal modes.", "The sums over the modes are given whether or not the crystal survives to each temperature, and leave out anharmonicity, thermal expansion and the spins' part.", "An instability between the calculated wavevectors could be missed, as could a weak one to a uniform strain.", "The Debye temperature is that of a Debye spectrum with the same mean frequency, and can lie far from the usual one, which rests on the sound waves.", "The dispersion's lines are in the reciprocal axes of the conventional cell, and run from Γ up to the wave that doubles the primitive cell. A point with * is interpolated, which is least sure for the lowest branches, and can make a real mode imaginary. At ζ = 0 the longitudinal modes have their shift for that direction. The moments make some equivalent directions unlike. Each line is only one of those, and its indices don't say which.", "The remaining notes are on the crystal's structure and ground state.", "In our tests on oxides, the gap in r²SCAN with a U missed measured ones by 0.5 eV on average, and was about as often too wide as too narrow.", "r²SCAN+U can choose the wrong magnetic order, or give one to a crystal that really has none.", "With a U, an order of the d orbitals can distort a crystal far more than it really does."], "caution": "Some of these results are doubtful; see the notes after them.", "structure": {"cell": {"a": 5.519, "c": 7.058}, "sites": [["Na", "2d", "1/3", "2/3", 0.3329], ["Ba", "1a", 0, 0, 0], ["Co", "1b", 0, 0, 0.5], ["V", "2d", "1/3", "2/3", 0.7634], ["O", "2d", "1/3", "2/3", 0.002], ["O", "6g", 0.1017, 0.3381, 0.6792]], "relaxed_in": "r²SCAN+U (U = 2.3 eV on Co and 1 eV on V)", "starting_structure": "a measured one from the Crystallography Open Database"}, "values": {"has_imaginary_modes": null, "highest_frequency_cm-1": 950, "optical_frequencies_at_gamma_cm-1": [65, 66, 96, 97, 140, 142, 152, 154, 170, 170, 176, 182, 182, 188, 199, 202, 204, 212, 227, 241, 265, 337, 340, 348, 353, 385, 395, 396, 399, 399, 404, 773, 777, 802, 804, 846, 872, 889, 905], "highest_longitudinal_frequency_at_gamma_cm-1": 943, "frequencies_at_zone_boundary_cm-1": {"A": [8, 14, 81, 82, 96, 98, 111, 127, 128, 129, 169, 181, 182, 184, 187, 188, 189, 196, 202, 204, 221, 235, 235, 287, 335, 338, 340, 343, 388, 388, 399, 403, 410, 412, 771, 775, 804, 807, 869, 873, 904, 950], "L": [17, 69, 81, 93, 108, 112, 127, 137, 138, 144, 158, 168, 171, 183, 185, 189, 194, 209, 211, 217, 232, 237, 246, 265, 328, 336, 345, 373, 378, 380, 382, 386, 401, 415, 772, 809, 833, 842, 851, 874, 894, 921], "M": [36, 66, 72, 86, 100, 103, 124, 124, 138, 148, 153, 170, 172, 177, 192, 192, 199, 204, 211, 222, 232, 241, 248, 271, 321, 340, 344, 350, 363, 380, 399, 400, 414, 417, 774, 808, 824, 840, 859, 882, 883, 925]}, "dispersion_cm-1": {"(ζ, 0, 0)": {"ζ = 0": [0, 0, 0, 65, 81, 96, 97, 139, 142, 152, 154, 170, 170, 175, 182, 187, 194, 199, 203, 204, 216, 241, 264, 272, 337, 342, 348, 353, 385, 396, 399, 399, 400, 404, 773, 777, 802, 846, 872, 889, 905, 906], "ζ = 1/4*": [36, 48, 68, 72, 92, 112, 118, 134, 136, 148, 153, 161, 162, 173, 182, 186, 188, 196, 207, 225, 233, 244, 257, 267, 329, 339, 349, 354, 375, 385, 396, 401, 407, 410, 774, 795, 806, 849, 865, 885, 890, 920], "ζ = 1/2": [36, 66, 72, 86, 100, 103, 124, 124, 138, 148, 153, 170, 172, 177, 192, 192, 199, 204, 211, 222, 232, 241, 248, 271, 321, 340, 344, 350, 363, 380, 399, 400, 414, 417, 774, 808, 824, 840, 859, 882, 883, 925]}, "(ζ, ζ, 0)": {"ζ = 0": [0, 0, 0, 65, 82, 96, 97, 139, 142, 152, 154, 170, 170, 175, 182, 186, 195, 199, 203, 204, 212, 241, 265, 274, 338, 341, 348, 353, 385, 395, 399, 399, 401, 404, 773, 777, 804, 846, 872, 889, 905, 905], "ζ = 1/3*": [59, 64, 66, 96, 98, 101, 128, 131, 133, 145, 163, 168, 177, 178, 189, 192, 197, 203, 222, 225, 225, 234, 252, 257, 328, 336, 336, 369, 374, 376, 382, 401, 405, 421, 799, 800, 823, 846, 847, 880, 883, 924], "ζ = 1/2": [38, 66, 72, 86, 100, 103, 123, 124, 140, 148, 155, 171, 173, 174, 192, 192, 199, 208, 210, 223, 235, 242, 249, 266, 319, 340, 345, 348, 361, 379, 399, 400, 416, 418, 772, 809, 823, 838, 860, 883, 883, 926]}, "(0, 0, ζ)": {"ζ = 0": [0, 0, 0, 65, 66, 96, 97, 139, 146, 152, 154, 170, 170, 182, 182, 188, 188, 199, 204, 212, 215, 227, 241, 300, 337, 340, 348, 353, 394, 396, 399, 399, 402, 404, 773, 777, 802, 804, 868, 872, 905, 943], "ζ = 1/4*": [21, 23, 63, 63, 65, 103, 104, 136, 137, 142, 162, 180, 181, 181, 183, 184, 187, 197, 203, 209, 216, 231, 239, 294, 337, 338, 345, 347, 390, 390, 400, 403, 406, 407, 772, 776, 803, 805, 869, 872, 904, 947], "ζ = 1/2": [8, 14, 81, 82, 96, 98, 111, 127, 128, 129, 169, 181, 182, 184, 187, 188, 189, 196, 202, 204, 221, 235, 235, 287, 335, 338, 340, 343, 388, 388, 399, 403, 410, 412, 771, 775, 804, 807, 869, 873, 904, 950]}}, "density_of_states": {"bin_width_cm-1": 50, "percent_of_modes": [2, 8, 13, 18, 12, 3, 7, 11, 5, 0, 0, 0, 0, 0, 0, 3, 6, 7, 2]}, "mean_frequency_cm-1": 342, "mean_frequency_by_element_cm-1": {"Na": 176, "Ba": 87, "Co": 205, "V": 428, "O": 412}, "debye_temperature_of_the_mean_frequency_K": 657, "widest_gap_cm-1": 349, "branch_groups": [{"branches": 24, "range_cm-1": [0, 300], "kinetic_energy_percent": {"O": 40, "Na": 24, "Ba": 12, "Co": 12, "V": 11}}, {"branches": 10, "range_cm-1": [319, 421], "kinetic_energy_percent": {"O": 84, "V": 13}}, {"branches": 8, "range_cm-1": [770, 950], "kinetic_energy_percent": {"O": 76, "V": 24}}], "zero_point_energy_meV_per_atom": 63.7, "vibrational_free_energy_meV_per_atom": {"50 K": 63, "100 K": 61, "200 K": 49, "298 K": 29, "600 K": -70, "1000 K": -255}, "vibrational_entropy_J_per_K_mol_atoms": {"50 K": 2.1, "100 K": 6.9, "200 K": 16.1, "298 K": 23.3, "600 K": 38.3, "1000 K": 50.4}, "isochoric_heat_capacity_J_per_K_mol_atoms": {"50 K": 4.1, "100 K": 10.1, "200 K": 16.4, "298 K": 19.4, "600 K": 23.0, "1000 K": 24.2}, "isochoric_specific_heat_at_298_K_J_per_g_K": 0.576, "mean_on_site_force_constant_N_per_m": {"Na": 46, "Ba": 84, "Co": 165, "V": 826, "O": 230}, "rms_displacement_along_one_axis_at_298_K_Å": null, "rms_displacement_along_one_axis_at_0_K_Å": null, "rms_displacement_by_axis_at_298_K_Å": null}, "ground_state": {"method": "r²SCAN+U", "program": "dft", "energy_above_hull_meV_per_atom": 0, "magnetic_order": "ferromagnetic", "kind_of_order_is_decided_in_this_method": false}, "notes_on_the_results": {"notes": ["The mode of 8 cm⁻¹ at A is within the calculation's noise of zero, and so might be imaginary.", "The zone's boundary is listed only where a wave doubles the cell. The softest mode there has 61% of its kinetic energy on Ba and 26% on O, and moves the atoms mostly perpendicular to c. Ba moves furthest.", "A mode at Γ or on the zone's boundary is too soft, beside the calculation's noise, to be sure of its frequency or that it's real, so the displacements are unsettled and may be far off, and the sums at 50 to 200 K are less sure than the rest.", "The forces are those of its calculated ferromagnetic order at 0 K.", "Its d or f orbitals are ordered, and how its modes split depends on which of their states the search found.", "The remaining notes are on the crystal's structure and ground state.", "The crystal's relaxation began in space group P-3m1 with 14 atoms in the primitive cell, and didn't keep that symmetry.", "The magnetic order is undecided, since the lowest states are too close to rank with confidence.", "The gap depends on the order: in r²SCAN+U and on the same k-points, another state, with opposed spins and no net moment, has a gap that is 0.06 eV wider."]}, "run_times": {"this_property": ["r²SCAN+U single point, 207 runs (spin-polarised): from 13 s (14 atoms, 96 k-points) to 65 s (28 atoms, 48 k-points) on 16 vCPUs (AMD EPYC), summing to 2.4 h.", "PBEsol+U single point, 4 runs (14 atoms, 48 k-points, spin-polarised): from 12 s (light settings) to 28 s on 4 vCPUs, summing to 79 s.", "PBEsol+U search for the lowest filling of the orbitals, 2 runs (14 atoms, 18 k-points, spin-polarised, light settings): 15 to 99 s each on 4 vCPUs (Intel Xeon).", "PBEsol+U relaxation, 2 runs (14 atoms, spin-polarised): 9 s (48 k-points, 7 steps) and 27 s (245 k-points, 2 steps) on 16 vCPUs (AMD EPYC).", "PBEsol+U single point with band energies, 3 runs (14 atoms, 245 k-points, spin-polarised): from 15 s (bands at 34 k-points) to 29 s (bands at 201 k-points) on 16 vCPUs (AMD EPYC), summing to 66 s.", "PBEsol+U DFPT permittivity and Born charges with their ground state (14 atoms, 80 k-points, further k-points of its own for the field's response, spin-polarised): 1.7 min on 16 vCPUs (AMD EPYC).", "phonopy, phonon spectrum and thermal properties from given force constants (14 atoms): 7 s on 4 vCPUs (AMD EPYC).", "phonopy, phonon density of states from given force constants (14 atoms): 4 s on 4 vCPUs (AMD EPYC).", "phonopy, phonon dispersion from given force constants (14 atoms): 2 s on 4 vCPUs (AMD EPYC).", "Together these used 40 vCPU-hours."]}}